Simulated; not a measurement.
{"formula": "Ti3Ga", "space_group": "Pmmn", "property": "magnetic moments under pressure", "method": {"name": "r²SCAN, from cells of slightly less and more volume with the shape and atoms relaxed, at 0 K", "program": "dft", "known_error": "In our tests of r²SCAN on three strongly magnetic metals, the net moment's fall with pressure was within 12% of the measured one in two of them, but three times too small in YFe₂, and in 29 crystals whose d ln m/d ln V was 1 or more, another meta-GGA found no magnetic order in half, and typically differed by a factor of two in the rest."}, "caution": "The crystal's structure or ground state is in some doubt; see the notes after the results.", "values": {"log_moment_slope_with_log_volume": 11.7, "hydrostatic_bulk_modulus_GPa": 120}, "structure": {"origin_choice": 2, "cell": {"a": 4.63, "b": 5.472, "c": 5.135}, "sites": [["Ti", "2a", 0.25, 0.25, 0.1333], ["Ti", "4e", 0.25, 0.0039, 0.6475], ["Ga", "2b", 0.25, 0.75, 0.1639]], "relaxed_in": "r²SCAN", "starting_structure": "a calculated one from the Open Quantum Materials Database"}, "ground_state": {"method": "r²SCAN", "program": "dft", "energy_above_hull_meV_per_atom": 3, "magnetic_order": "antiferromagnetic"}, "notes_on_the_results": {"notes": ["With 2% less and more volume (steps of 0.02 in ln V), and the shape and atoms relaxed, in the same magnetic order, the pressure changes by +2.50 and −2.31 GPa, which is a bulk modulus of 120 GPa. Each 1% of volume changes a by 0.31%, b by 0.33% and c by 0.36%.", "The integral of the spin density's size, which is 0.24 μB per atom, changes by −25.37% when squeezed and by +21.40% when stretched, so d ln m/d ln V is 11.69.", "The remaining notes are on the crystal's structure and ground state.", "DFT often gives a metal weak moments that the real one lacks, so this one's may not be real."]}, "run_times": {"this_property": ["r²SCAN relaxation in a fixed cell, 7 runs (16 atoms, 336 k-points, spin-polarised): from 52 s (2 steps) to 2.4 min (4 steps) on 16 vCPUs (Intel Xeon), summing to 11 min."]}}